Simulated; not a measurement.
{"property": "how strain changes a hop's barrier", "host": "diamond", "formula": "C", "defect": "As on a site of C paired with a vacancy of C", "symbol": "As_C–v_C", "method": "Plane-wave PAW DFT, in a supercell of 256 sites with one k-point away from Γ, Gaussian smearing of 0.01 eV and no symmetry, at 0 K and without vibrations, dispersion or spin–orbit coupling. The starts are the lowest form and the highest saddle of the lowest path for long-range travel that a search with elastic bands had found in r²SCAN, without strain and with an older build. That path keeps the vacancy within 3.0 Å of the guest. r²SCAN relaxed the atoms to 0.005 eV/Å without strain, and to 0.01 at each strain of the series. The saddle, to twice those forces, came from a minimum-mode search that tested its curvature and order once but not its ends, and was mostly followed by relaxations across that mode and our own Newton steps along it. HSE06 and PBEsol each moved the atoms again, without strain. Each method has its own lattice and elastic constants, and its cutoff's middle is 450 eV in r²SCAN, 390 eV in HSE06 and 390 eV in PBEsol. Each relaxed cell was searched for lower electronic states. A strained one starts from the unstrained structure and magnetic order, so another form may come lower under strain. Dipoles come from the stress less the perfect supercell's, averaged over the defect's own symmetry. Charged formation energies have Kumagai and Oba's correction, with r²SCAN's static permittivity and its slope in the strain. Their dipoles take the band edge's own slope, in place of the program's estimated offset. A barrier is a plain difference of energies.", "known_error": "This kind missed its check against measurements. The main methods missed five measured migration volumes, all small, by 93% of their mean size on average. Only one was in a host with a gap, germanium, where r²SCAN has the right sign but over twice the size. No saddle's anisotropy was checked. A migration volume can depend on the supercell's size, mostly in oxides and Ge. In r²SCAN a larger supercell changed 13 of 77 migration volumes by over 10% and 0.5 Å³, with a median of 19% among those. Ten of them were among the 32 in oxides, and two among the five in Ge.", "definitions": "Strain and stress are positive in tension. The conventional cell's a lies along x and its b in the plane of x and y, and tensors are listed as xx, yy, zz, yz, xz and xy. The elastic dipole is minus the formation energy's slope in the strain, with the atoms' chemical potentials fixed. The relaxation volume is that energy's slope in the pressure, where 1 Å³ is 6.24 meV/GPa. It's the crystal's change of volume at a fixed number of sites. An atom's listed neighbours are only its nearest, and may leave out bonds that are over about a tenth longer. So these volumes and the series leave out the new site that a vacancy's atom may take elsewhere, which its formation volume and enthalpy would include. A charged defect's values depend on where its electrons go, and have the Fermi level tied to the valence band's top unless they name the conduction band. Where a strain splits either edge, dipoles and slopes take its mean. The barrier is the saddle's energy over the lowest form's, which needn't lie beside it, and leaves out the defect's formation. The migration dipole is the saddle's less the mean over the lowest form's orientations, and a positive migration volume means that pressure raises the barrier. Under biaxial strain the crystal is a film on the named plane with a free face, and under uniaxial stress a bar along the named direction with free sides, both by linear elasticity. Slopes are for the printed orientation under each equivalent plane or direction. The series takes at each sign the one that lowers the energy most, as if the defect could turn, and does so for the form and the saddle separately, so it gives the easiest copy of this hop, which needn't be enough for long-range travel. The barrier's slopes hold only while a strain splits the lowest form's orientations by less than kT.", "notes": ["In the search its energy depended noticeably on the supercell's size.", "Another saddle on the path lay within 0.15 eV of this one, and could become the highest under strain.", "This charge needn't be the stable one at a given Fermi level.", "At a biaxial strain of -2% in r²SCAN, the saddle may have changed its form, as an atom moved 0.35 Å.", "At a biaxial strain of -1% in r²SCAN, the saddle may have changed its form, as an atom moved 0.34 Å."], "host_crystal": {"space_group": "Fd-3m", "a_b_c_Å": {"r²SCAN": [3.56, 3.56, 3.56], "HSE06": [3.545, 3.545, 3.545], "PBEsol": [3.554, 3.554, 3.554]}, "volume_per_atom_Å3": {"r²SCAN": 5.64, "HSE06": 5.57, "PBEsol": 5.61}, "bulk_modulus_GPa": {"r²SCAN": 451, "HSE06": 471, "PBEsol": 451}, "elastic_constants_in_r²SCAN_GPa": {"C11": 1113, "C12": 120, "C44": 588}, "band_gap_eV": {"r²SCAN": 4.36, "HSE06": 5.33, "PBEsol": 4.03}, "gap_under_pressure_meV_per_GPa": {"r²SCAN": 5.1, "HSE06": 5.3, "PBEsol": 5.0}}, "lowest_form": {"charge": -1, "net_spin_μB": 0, "structure_in_r²SCAN": {"point_group_within_0.04_Å": "-3m", "in_words": "One As lies between the sites, with 6 C at 1.99 Å. A site of C, which in the perfect crystal has 4 neighbours at a mean 1.54 Å, is empty, with 3 C at 1.64 Å from its middle. A second has the same distances.", "nearest_atoms_Å": ["As 0.00 0.00 0.00", "C 0.57 -1.35 -1.35", "C 1.35 1.35 -0.57", "C -1.35 0.57 -1.35", "C 1.35 -0.57 1.35", "C -0.57 1.35 1.35", "C -1.35 -1.35 0.57"]}, "Bader_charges_and_volumes_in_r²SCAN": "As +1.76 e and 7.9 Å³", "elastic_dipole_eV": {"r²SCAN": [14.4, 14.4, 14.4, -17.1, -17.1, -17.1], "HSE06": [14.4, 14.4, 14.4, -17.3, -17.3, -17.3], "PBEsol": [14.0, 14.0, 14.0, -16.2, -16.2, -16.2]}, "relaxation_volume_Å3": {"r²SCAN": 5.1, "HSE06": 4.9, "PBEsol": 5.0}, "relaxation_volume_with_the_Fermi_level_at_the_conduction_band_Å3": {"r²SCAN": 4.3, "HSE06": 4.1, "PBEsol": 4.2}}, "saddle": {"charge": -1, "net_spin_μB": 0, "structure_in_r²SCAN": {"point_group_within_0.04_Å": "m", "in_words": "One As lies between the sites, with 1 C at 1.70 Å, 2 C at 1.86 Å and 2 C at 2.06 Å. A site of C, which in the perfect crystal has 4 neighbours at a mean 1.54 Å, is empty, with 1 C at 1.55 Å, 2 C at 1.74 Å and 1 C at 2.05 Å from its middle. A site of C, which in the perfect crystal has 4 neighbours at a mean 1.54 Å, is empty, with 4 C at 1.56 to 1.69 Å from its middle. The host's other largest moves are C by 0.52 Å.", "nearest_atoms_Å": ["As -0.10 -0.10 -0.21", "C -1.71 -1.71 1.05", "C 1.76 1.76 1.15", "C 0.29 0.29 1.40", "C 1.84 -0.09 -0.89", "C -0.09 1.84 -0.89", "C 0.19 -1.80 -0.92", "C -1.80 0.19 -0.92"]}, "Bader_charges_and_volumes_in_r²SCAN": "As +1.83 e and 7.6 Å³", "elastic_dipole_eV": {"r²SCAN": [12.1, 12.1, 60.0, 7.1, 7.1, -26.3], "HSE06": [14.6, 14.6, 61.4, 0.0, 0.0, -24.4], "PBEsol": [12.9, 12.9, 57.2, 5.9, 5.9, -24.7]}, "relaxation_volume_Å3": {"r²SCAN": 10.0, "HSE06": 10.3, "PBEsol": 9.8}, "relaxation_volume_with_the_Fermi_level_at_the_conduction_band_Å3": {"r²SCAN": 9.1, "HSE06": 9.4, "PBEsol": 9.0}}, "hop": {"largest_moves_between_its_ends": "As by (1.4, 1.4, 0.0) Å", "barrier_eV": {"r²SCAN": 8.45, "HSE06": 8.83, "PBEsol": 8.08}, "migration_dipole_eV": {"r²SCAN": [-2.3, -2.3, 45.6, 7.1, 7.1, -26.3], "HSE06": [0.1, 0.1, 46.9, 0.0, 0.0, -24.4], "PBEsol": [-1.1, -1.1, 43.2, 5.9, 5.9, -24.7]}, "migration_volume_Å3": {"r²SCAN": 4.9, "HSE06": 5.4, "PBEsol": 4.9}, "slopes_of_the_barrier": {"meV_per_%_of_biaxial_strain": {"(0 0 1)": {"r²SCAN": 144, "HSE06": 111, "PBEsol": 135}, "(0 1 0), (1 0 0)": {"r²SCAN": -438, "HSE06": -470, "PBEsol": -424}}, "meV_per_%_of_strain_under_uniaxial_stress": {"[1 1 0]": {"r²SCAN": 337, "HSE06": 301, "PBEsol": 317}, "[1 -1 0]": {"r²SCAN": -195, "HSE06": -192, "PBEsol": -183}, "[1 0 -1], [0 1 -1]": {"r²SCAN": -144, "HSE06": -233, "PBEsol": -149}, "[0 1 1], [1 0 1]": {"r²SCAN": -289, "HSE06": -233, "PBEsol": -270}}}, "classical_rates_with_an_assumed_prefactor_of_1e13_per_s": {"at_400_°C": {"log10_of_hops_per_s": {"r²SCAN": -50.3, "HSE06": -53.1, "PBEsol": -47.5}, "factor_at_1_GPa_of_pressure": {"r²SCAN": 0.59, "HSE06": 0.56, "PBEsol": 0.59}, "range_of_the_methods_in_decades": 5.7}, "at_1000_°C": {"log10_of_hops_per_s": {"r²SCAN": -20.5, "HSE06": -22.0, "PBEsol": -19.0}, "factor_at_1_GPa_of_pressure": {"r²SCAN": 0.76, "HSE06": 0.74, "PBEsol": 0.76}, "range_of_the_methods_in_decades": 3.0}}}, "agreement_of_the_methods": "Each of the defect's volumes and slopes has 3 methods. Of the 11 that aren't close to zero, they agree on every sign, and their range is a median 9% of the largest size.", "series_in_r²SCAN": {"hydrostatic_pressure": {"volume_change_%": [-1.5, 0.0, 1.5], "pressure_GPa": [6.97, 0.0, -6.56], "lowest_form": {"mean_distance_from_As_to_its_6_nearest_C_Å": [1.982, 1.993, 2.005], "mean_distance_from_an_empty_site_of_C_to_its_neighbours_less_any_that_has_left_its_site_Å": [1.626, 1.636, 1.646]}, "saddle": {"mean_distance_from_As_to_its_3_nearest_C_Å": [1.808, 1.809, 1.811], "mean_distance_from_an_empty_site_of_C_to_its_neighbours_Å": [1.694, 1.703, 1.712]}, "barrier_eV": [8.665, 8.454, 8.253]}, "biaxial_strain_on_(0 0 1)_unless_another_is_named": {"strain_%": [-2.0, -1.0, 0.0, 1.0, 2.0], "stress_GPa": [-26.07, -12.54, 0.0, 11.62, 22.38], "volume_change_per_unit_strain": 1.78, "lowest_form": {"mean_distance_from_As_to_its_6_nearest_C_Å": [1.968, 1.98, 1.993, 2.007, 2.02], "mean_distance_from_an_empty_site_of_C_to_its_neighbours_less_any_that_has_left_its_site_Å": [1.613, 1.624, 1.636, 1.647, 1.659]}, "saddle": {"plane": ["(0 0 1)", "(0 0 1)", null, "(0 1 0)", "(0 1 0)"], "mean_distance_from_As_to_its_3_nearest_C_Å": [1.829, 1.84, 1.809, 1.813, 1.821], "mean_distance_from_an_empty_site_of_C_to_its_neighbours_Å": [1.685, 1.697, 1.703, 1.714, 1.728]}, "barrier_eV": [8.206, 8.325, 8.454, 8.018, 7.584]}, "uniaxial_stress_along_[1 1 0]_unless_another_is_named": {"strain_%": [-1.0, 0.0, 1.0], "stress_GPa": [-12.3, 0.0, 11.54], "volume_change_per_unit_strain": 0.88, "lowest_form": {"direction": ["[1 1 0]", null, "[1 -1 0]"], "mean_distance_from_As_to_its_6_nearest_C_Å": [1.987, 1.993, 2.0], "mean_distance_from_an_empty_site_of_C_to_its_neighbours_less_any_that_has_left_its_site_Å": [1.633, 1.636, 1.644]}, "saddle": {"direction": ["[1 1 0]", null, "[0 1 1]"], "mean_distance_from_As_to_its_3_nearest_C_Å": [1.829, 1.809, 1.824], "mean_distance_from_an_empty_site_of_C_to_its_neighbours_Å": [1.703, 1.703, 1.712]}, "barrier_eV": [8.309, 8.454, 8.339]}}, "run_times": ["r²SCAN relaxation and search for lower states of the perfect supercell, in the DFT code (256 atoms): 114 s on 8 vCPUs (AMD EPYC).", "r²SCAN relaxation and search for lower states, in the DFT code (255 atoms): 89 s on 8 vCPUs (AMD EPYC).", "r²SCAN relaxations and searches for lower states under strain of the perfect supercell, in the DFT code, 6 runs (256 atoms): 117 to 241 s each on 8 vCPUs (AMD EPYC).", "r²SCAN relaxations and searches for lower states under strain, in the DFT code (255 atoms): 1,571 s on 8 vCPUs (Intel Xeon).", "r²SCAN saddle search and search for lower states, in the DFT code (255 atoms): 733 s on 8 vCPUs (Intel Xeon).", "r²SCAN saddle searches and searches for lower states under strain, in the DFT code (255 atoms): 4,783 s on 8 vCPUs (Intel Xeon).", "HSE06 relaxation and search for lower states of the perfect supercell, in the DFT code (256 atoms): 571 s on 8 vCPUs (AMD EPYC).", "HSE06 relaxation and search for lower states, in the DFT code (255 atoms): 1,435 s on 8 vCPUs (AMD EPYC).", "HSE06 saddle search and search for lower states, in the DFT code (255 atoms): 9,312 s on 8 vCPUs (Intel Xeon).", "PBEsol relaxation and search for lower states of the perfect supercell, in the DFT code (256 atoms): 39 s on 8 vCPUs (AMD EPYC).", "PBEsol relaxation and search for lower states, in the DFT code (255 atoms): 94 s on 8 vCPUs (AMD EPYC 9755).", "PBEsol saddle search and search for lower states, in the DFT code (255 atoms): 96 s on 8 vCPUs (AMD EPYC)."]}